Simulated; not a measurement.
{"formula": "W3MoS8", "space_group": "P-6m2", "property": "vacancy", "of": {"defect": "W vacancy", "site": ["W", "1a", 0, 0, 0], "charge": 0}, "method": {"name": "r²SCAN+rVV10 supercell, relaxed in a fixed cell", "program": "dft", "known_error": "In 25 pure metals the vacancy's energy was 0.3 eV from the measured one on average and up to 1.1 eV off, and five vacancies other than O's in compounds with a gap were 0.2 to 1.1 eV too low; no alloy or metallic compound was checked, and of magnetic compounds only two oxides, whose O vacancies were 0.3 and 0.9 eV too high."}, "notes": ["It is in a supercell of 108 atoms that repeats every 9.5 Å.", "In the compound the chemical potential of W is at most its element's, and wherever it is lower, the vacancy costs less by as much.", "A hybrid might put the form with bonded anions lowest, since a functional without exact exchange favours holes that are spread out. HSE with 34.5% exact exchange and spin–orbit coupling puts the Te–Te pair of CdTe's Cd vacancy 0.52 eV under the tetrahedral form (Kavanagh et al., arXiv:2103.00984).", "This functional tends to spread holes that may really be localised, with a distortion and a deep level, and no starting structure was made to localise a single one.", "Only the neutral defect was calculated, though in a crystal with a gap a charged one may cost less.", "An element's sites are numbered in the order in which the structure lists them.", "The values leave out spin–orbit coupling."], "caution": "The crystal's structure or ground state is in some doubt; see the notes after the results.", "values": {"formation_energy_with_its_atom_put_in_its_element_eV": 6.81, "the_same_with_no_atom_moved_eV": 7.06, "element_as": "bcc W (space group Im-3m)", "change_of_net_moment_muB": 0.0}, "structure": {"cell": {"a": 3.171, "c": 24.954}, "sites": [["W", "1a", 0, 0, 0], ["W", "2h", "1/3", "2/3", 0.2503], ["Mo", "1b", 0, 0, 0.5], ["S", "2g", 0, 0, 0.1877], ["S", "2g", 0, 0, 0.3129], ["S", "2h", "1/3", "2/3", 0.0626], ["S", "2h", "1/3", "2/3", 0.4376]], "relaxed_in": "r²SCAN+rVV10", "starting_structure": "an ordered model of a disordered alloy, made by putting other elements into a structure from the Materials Project or the Crystallography Open Database and relaxing it with the learned potential PET-OMat"}, "ground_state": {"method": "r²SCAN+rVV10", "program": "dft", "energy_above_hull_meV_per_atom": 0, "magnetic_order": "none"}, "notes_on_the_results": {"notes": ["Of the sites that DFT relaxed, the cheapest is W1.", "Relaxing moves the nearest atoms: 6 S by 0.03 Å outwards.", "The crystal's gap in r²SCAN+rVV10 is 0.95 eV, and the vacancy leaves 2.0 empty states in it, about 0.6 eV above the valence band, and 4.0 holes in the valence band or near it. Electrons or holes crowd the band of so small a cell, and an estimate of that, 0.08 eV, has been taken off the energy.", "A learned potential (PET-OMat) gave DFT its first guesses, and found no other low minimum by pushing the atoms around this vacancy. 11 further starting structures for DFT had a new bond or two between the vacancy's anions. Those gave no clearly lower form. Also relaxed: W2 from its first guess, 0.03 eV higher (its largest move is W's 0.05 Å); W2 from a starting structure with bonded anions, 0.58 eV higher (its largest move is S's 1.63 Å and its shortest new contact is S–S at 2.05 Å); W1 from a starting structure with bonded anions, 0.59 eV higher (its largest move is S's 1.63 Å and its shortest new contact is S–S at 2.05 Å); W1 from a starting structure with bonded anions, 0.72 eV higher; W2 from a starting structure with bonded anions, 1.68 eV higher; W1 from a starting structure with bonded anions, 1.69 eV higher.", "The remaining notes are on the crystal's structure and ground state.", "At its size, the gap in r²SCAN+rVV10 is typically 20 to 40% too narrow, by our tests, and can be under half the real one."]}, "run_times": {"this_property": ["The learned potential PET-OMat, relaxations of a supercell with a vacancy (107 atoms, 2 defect positions): 72 s on 16 vCPUs (AMD EPYC).", "r²SCAN+rVV10 relaxation in a fixed cell, 14 runs (9 k-points): from 47 s (107 atoms, 5 steps) to 5.3 min (107 atoms, 15 steps) on 16 vCPUs (AMD EPYC), summing to 35 min.", "r²SCAN+rVV10 single point, 30 runs (107 atoms): from 30 s (9 k-points) to 2.4 min (9 k-points, spin-polarised) on 16 vCPUs (AMD EPYC), summing to 53 min.", "r²SCAN+rVV10 single point, 2 runs (12 atoms): 9 s (81 k-points) and 14 s (288 k-points) on 4 vCPUs (AMD EPYC).", "Together these used 24 vCPU-hours.", "Its runs, timed or not, include those on the perfect crystal, but not any shared ones behind its element's energy."]}}